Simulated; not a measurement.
{"formula": "TlMgFe2Cl8", "space_group": "P-1", "property": "magnetic ground state among collinear orders", "method": {"name": "r²SCAN+U+rVV10 (U = 2.5 eV on Fe)", "program": "dft", "known_error": "On oxides and halides with a U in our tests, it told rightly whether a magnet has a net moment or is an antiferromagnet in 158 of 184, missed measured ordered moments by 0.3 μB on average, and gave an order to 10 of 11 that really have none. Its competing phases and elements may have used any of our builds. Put on one zero, their energies agreed within 0.13 meV per atom in nine of ten, but about one magnetic run in fifty ended in another state."}, "notes": ["The moments are spins alone, and a site's is that within a sphere whose radius is about 0.4 of its atom's shortest bond.", "A label such as Cl3 counts that element's sites, in the structure's order.", "The values with spin–orbit coupling rest on a further run, with no atom moved and the spins started along c. All the others leave it out.", "With a U, an order of the d orbitals can distort a crystal far more than it really does."], "caution": "Some of these results are doubtful; see the notes after them.", "structure": {"cell": {"a": 6.187, "b": 6.213, "c": 9.473, "alpha": 71.24, "beta": 89.71, "gamma": 60.54}, "sites": [["Tl", "1a", 0, 0, 0], ["Mg", "1f", 0.5, 0, 0.5], ["Fe", "2i", 0.2454, 0.5082, 0.7393], ["Cl", "2i", 0.1303, 0.4401, 0.3367], ["Cl", "2i", 0.2172, 0.9088, 0.6669], ["Cl", "2i", 0.3318, 0.3377, 0.9908], ["Cl", "2i", 0.4268, 0.7911, 0.3345]], "relaxed_in": "r²SCAN+U+rVV10 (U = 2.5 eV on Fe)", "starting_structure": "a calculated one from the Alexandria database"}, "values": {"magnetic_order": "ferromagnetic", "kind_of_order_is_decided_in_this_method": false, "net_moment_μB_per_formula_unit": 9.0, "magnetisation_T": 0.36, "site_moments_μB": {"Fe": 3.71, "Cl3": 0.12, "Cl1": 0.08, "Cl4": 0.08, "Cl2": 0.08}, "spin_polarisation_at_fermi_level_percent": -100, "whole_band_gap_of_the_insulating_spin_eV": 5.12, "with_spin_orbit": {"sizes_of_spin_moments_μB": {"Fe": 3.7}, "net_spin_moment_μB_per_formula_unit": 9.0}, "without_it_on_the_same_k_points": {"sizes_of_spin_moments_μB": {"Fe": 3.71}, "net_spin_moment_μB_per_formula_unit": 9.0}, "list_of_orders": [{"order": "parallel spins", "energy_meV_per_magnetic_atom": 0}, {"order": "spins opposed in none of the Fe–Fe pairs at 5.51 Å, all at 5.52 Å and none at 5.58 Å", "energy_meV_per_magnetic_atom": 0.8}, {"order": "spins opposed in all of the Fe–Fe pairs at 5.51 Å, none at 5.52 Å and all at 5.58 Å", "energy_meV_per_magnetic_atom": 1.2}, {"order": "spins opposed in all of the Fe–Fe pairs at 5.51 Å, all at 5.52 Å and all at 5.58 Å", "energy_meV_per_magnetic_atom": 1.3}]}, "ground_state": {"method": "r²SCAN+U+rVV10", "program": "dft", "energy_above_hull_meV_per_atom": 81}, "notes_on_the_results": {"notes": ["By their coarse meshes of k-points, the list's energies can be several meV off.", "The polarisation is averaged over about 0.1 eV, and is negative since it favours the minority spin.", "The crystal's relaxation began in space group R-3 with 12 atoms in the primitive cell, and didn't keep that symmetry.", "The magnetic order is undecided, since the lowest states are too close to rank with confidence. One of them has opposed spins and no net moment, and the values are for another.", "This is the lowest state found from 17 collinear starts. The list's distances and energies, per Fe, are from rougher runs with fewer k-points, on the structure relaxed from parallel spins. With the full k-points, and relaxed only where that promised a gain, the best other state of short period (spins opposed in all of the pairs at 5.51 Å, none at 5.52 Å and all at 5.58 Å) lies 1.2 meV per Fe higher. An order that turns over less often, as with two layers up and two down, or unevenly, as with one spin in four, lies closer to parallel spins, at +0.7 meV per Fe with the full k-points, but isn't counted as the best other state. The list leaves out further states, from +3.8 up.", "The electrons with a U may settle in several states, and this is the lowest that a search found in this cell. The orbitals with a U have less symmetry than the starting structure, and the atoms were free to follow. A run that starts from free atoms' orbitals, with high parallel spins, ends instead in another metallic state. That lies 32 meV per atom above the lowest state that a search of the orbitals finds, with both on a starting guess that a learned potential had relaxed and DFT hadn't.", "The ground state's Fermi level lies about 0.1 eV above a gap of about 1.4 eV, with 1 electron between them for every 12 atoms, and about 0.1 eV below a gap of about 1.5 eV, with 1 hole between them for every 12 atoms. It is a half-metal, with its gap in the majority spin.", "The crystal comes out as a metal with its U, which suits insulators: a U favours moments, and an order of charges or orbitals that would open a gap can be missed."]}}